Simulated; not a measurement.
{"formula": "YVRh2Bi2", "space_group": "Pmn2_1", "property": "Bader charges", "method": {"name": "r²SCAN, with Bader's analysis of the density", "program": "our DFT code", "known_error": "In our tests on over 100 crystals, our DFT code's and VASP's mean charges of an element differed by 0.01 e in the median, and by about 0.3 e at most, in perchlorates, where our DFT code's match a calculation with all the electrons."}, "notes": ["Sites are numbered by element in the order of the structure's list, and are given only where an element's atoms differ by 0.05 e or more.", "A Bader charge is not an oxidation state: in a salt it's usually smaller, and in an alloy it also counts how the atoms share the space.", "Our own script averages the atoms' charges, and gives any maximum of the density on a bond between two like atoms of a non-metal or metalloid to those atoms.", "The values leave out spin–orbit coupling.", "The remaining notes are on the crystal's structure and ground state.", "Without spin–orbit coupling, the gap in r²SCAN of a compound of Pb, Bi or Po can be far wider than the real one, as it is in PbTe and Bi₂Te₃."], "structure": {"cell": {"a": 4.567, "b": 8.941, "c": 6.383}, "sites": [["Y", "2a", 0, 0.1263, 0], ["V", "2a", 0, 0.6172, 0.0364], ["Rh", "2a", 0, 0.3959, 0.2878], ["Rh", "2a", 0, 0.8378, 0.2334], ["Bi", "2a", 0, 0.1282, 0.496], ["Bi", "2a", 0, 0.6235, 0.5517]], "relaxed_in": "r²SCAN", "starting_structure": "a calculated one from the Open Quantum Materials Database"}, "values": {"mean_charges_e": {"Y": 1.65, "V": 1.16, "Rh": -1.13, "Bi": -0.27}, "charges_of_unlike_sites_e": {"Rh1": -1.08, "Rh2": -1.18, "Bi1": -0.42, "Bi2": -0.13}, "mean_basin_volumes_Å3": {"Y": 15.8, "V": 12.6, "Rh": 22.6, "Bi": 28.4}}, "ground_state": {"method": "r²SCAN", "program": "our DFT code", "energy_above_hull_meV_per_atom": 87, "magnetic_order": "none"}, "run_times": {"this_property": ["Our DFT code, r²SCAN single point with Bader charges (12 atoms, 144 k-points): 60 s on 4 vCPUs (AMD EPYC)."]}}